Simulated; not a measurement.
{"formula": "SrGaUO5", "space_group": "C2/c", "property": "relaxed structure and formation energy", "method": {"name": "r²SCAN+U (U = 1 eV on uranium)", "program": "dft", "known_error": "On oxides and halides of Ce and uranium in our tests, it missed measured formation enthalpies by 0.04 eV per atom on average."}, "notes": ["A learned potential took the relaxation's first steps, and DFT finished it. No distortion of lower symmetry was looked for, except any that an order of spins or orbitals brings, so the crystal may be unstable against one.", "The values with spin–orbit coupling rest on a further run, with no atom moved and the spins started along c. All the others leave it out.", "The hull is built from a list of measured and predicted phases of these elements, in the same method. Most of those were relaxed by a learned potential and then loosely by DFT, which in a few left the potential's cell as it was.", "The energies of the metals with a U, and of O₂, F₂ and Cl₂, each have a shift that is fitted to measured formation enthalpies.", "A label such as O1 counts that element's sites, in the structure's order.", "Our list of phases has no other structure of this formula, so none was compared.", "The moments on uranium are the spins alone, without the orbital moment, which opposes the spin and is usually as large or larger. The real moments on uranium, and their order, may be quite different, or they may vanish.", "Uranium has no stable isotope, so this crystal is radioactive.", "The formation energy isn't corrected for spin–orbit coupling.", "In our tests on UO₂, CeO₂ and CeF₃, the gap in r²SCAN+U was about 1 to 3 eV too narrow (against the measured gaps in Chen and Kaltsoyannis, J. Phys. Chem. C 126, 11426, 2022; Lukens et al., Chemical Science, 2023; and Itoh et al., Journal of Luminescence, 2009).", "With spin–orbit coupling a gap in r²SCAN+U is usually too narrow, so it needn't be nearer the real one than the gap without.", "r²SCAN+U can choose the wrong magnetic order, or give one to a crystal that really has none."], "caution": "Some of these results are doubtful; see the notes after them.", "structure": {"cell": {"a": 7.099, "b": 9.62, "c": 7.845, "beta": 113.23}, "sites": [["Sr", "4e", 0, 0.3367, 0.25], ["Ga", "4e", 0, 0.6837, 0.25], ["U", "4a", 0, 0, 0], ["O", "4e", 0, 0.0825, 0.25], ["O", "8f", 0.1067, 0.206, 0.6166], ["O", "8f", 0.185, 0.4403, 0.912]], "relaxed_in": "r²SCAN+U (U = 1 eV on uranium)", "before_relaxation": {"source": "a calculated one from the Alexandria database", "space_group": "C2/c", "cell": {"a": 7.204, "b": 9.687, "c": 7.934, "beta": 113.82}, "sites": [["Sr", "4e", 0, 0.3342, 0.25], ["Ga", "4e", 0, 0.6835, 0.25], ["U", "4a", 0, 0, 0], ["O", "4e", 0, 0.0796, 0.25], ["O", "8f", 0.1032, 0.207, 0.6134], ["O", "8f", 0.1876, 0.4425, 0.9082]]}}, "values": {"formation_energy_eV_per_atom": -3.101, "energy_above_hull_meV_per_atom": 20, "band_gap_eV": 2.6, "gap_is_direct": true, "least_direct_gap_eV": 2.6, "density_g_per_cm3": 6.41, "volume_Å3_per_atom": 15.38, "magnetic_order": "antiferromagnetic", "kind_of_order_is_decided_in_this_method": true, "net_moment_μB_per_formula_unit": 0.0, "band_gap_with_spin_orbit_eV": 2.25, "dimensions_of_bonding": 3, "is_polar": false, "nearest_neighbours_Å": {"Ga–O": 1.85, "U–O": 2.12, "Sr–O": 2.45}, "neighbours": {"Sr": "7 O (5 at 2.45 to 2.60 and 2 at 2.95 Å) [2 more O at 3.54 Å]", "Ga": "4 O (2 at 1.85 and 2 at 1.86 Å) [GaO₄ tetrahedron, angles 100 to 115°]", "U": "6 O (2 at 2.12, 2 at 2.14 and 2 at 2.19 Å) [UO₆ octahedron, angles 85 to 95°]", "O1": "2 U at 2.12 Å (136° apart) and 1 Sr at 2.45 Å", "O2": "1 Ga at 1.85 Å, 1 U at 2.19 Å and 2 Sr at 2.60 and 2.95 Å", "O3": "1 Ga at 1.86 Å, 1 U at 2.14 Å and 1 Sr at 2.57 Å"}, "shortest_distances_of_other_pairs_Å": {"Sr–Ga": 3.34, "Ga–U": 3.62, "Sr–U": 3.66, "U–U": 3.92}, "lowest_mixture_of_other_formulas": [{"formula": "Sr5U5O18", "space_group": "P-1", "share_of_atoms": 0.583, "formation_energy_eV_per_atom": -3.539, "structure_is_from": "the Materials Project"}, {"formula": "SrGa12O19", "space_group": "P6_3mc", "share_of_atoms": 0.267, "formation_energy_eV_per_atom": -2.259, "structure_is_from": "the Materials Project"}, {"formula": "SrGa2O4", "space_group": "P2_1/c", "share_of_atoms": 0.087, "formation_energy_eV_per_atom": -2.545, "structure_is_from": "the Materials Project"}, {"formula": "UO2", "space_group": "Cmce", "share_of_atoms": 0.062, "formation_energy_eV_per_atom": -3.696, "structure_is_from": "our own calculations"}], "energy_above_that_mixture_meV_per_atom": 20}, "notes_on_the_results": {"notes": ["Through its 7 O, Sr shares edges with 2 Sr, 1 Ga and 4 U, and corners with 4 Ga. Through its 4 O, Ga shares an edge with 1 Sr, and corners with 4 Sr and 4 U. Through its 6 O, U shares edges with 4 Sr, and corners with 4 Ga and 2 U (U–O–U 136°).", "The formation energy is relative to fcc Sr (ferromagnetic in r²SCAN, unlike the real metal; the moments lower that metal by about 8 meV per Sr atom), α-Ga, uranium's fitted energy and O₂'s fitted energy.", "Occupations of the f shells' natural orbitals, out of 1 for each spin, with U = 1 eV on uranium: U, majority 1.00, 0.24, 0.22, 0.21, 0.09, 0.08, 0.07 and minority 0.18, 0.17, 0.16, 0.08 × 2, 0.07, 0.00. These 5f orbitals are found without spin–orbit coupling, which would mix them, so the real states are combinations of them.", "The electrons with a U may settle in several states, and this is the lowest that a search found in this cell.", "The band gap is direct, at Γ. The valence bands are as high at the zone-boundary point k = (0, 1, 0.5), to within 0.01 eV. Here k is in the reciprocal axes of the conventional cell."]}, "run_times": {"relaxation_and_ground_state": ["The learned potential PET-OMat, first guess at the structure, which DFT may not use (16 atoms): 8 s on 4 vCPUs (Intel Xeon).", "r²SCAN+U single point, 14 runs: from 23 s (16 atoms, 24 k-points, light settings) to 75 s (32 atoms, 12 k-points, spin-polarised, light settings) on 4 vCPUs (Intel Xeon), summing to 12 min.", "r²SCAN+U single point, 4 runs (spin-polarised): from 27 s (32 atoms, 18 k-points, light settings) to 73 s (16 atoms, 160 k-points) on 16 vCPUs (Intel Xeon), summing to 3.0 min.", "r²SCAN+U search for the lowest filling of the orbitals, 2 runs (16 atoms, 12 k-points, spin-polarised, light settings): 26 s to 3.4 min each on 4 vCPUs (Intel Xeon).", "r²SCAN+U relaxation (16 atoms, 45 k-points, spin-polarised, 8 steps): 65 s on 16 vCPUs (AMD EPYC).", "r²SCAN+U single point with band energies, 3 runs (16 atoms, spin-polarised): from 17 s (24 k-points, bands at 14 k-points) to 1.7 min (160 k-points, bands at 193 k-points) on 16 vCPUs (Intel Xeon), summing to 3.4 min.", "r²SCAN+U+SOC single point with band energies, 2 runs (16 atoms, 24 k-points): 1.7 min (bands at 14 k-points) and 12 min (with a search for the band edges over many further k-points) on 16 vCPUs (Intel Xeon).", "Together these used 6.7 vCPU-hours."]}}